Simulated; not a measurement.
{"subject": "A step of wet etching: the Si–O bond of Si(CH₃)(OH)₂–OSiH₃, attacked in water by water, with 3 further water molecules", "context": "The cluster is a free molecule that stands for one site of a low-k organosilicate, with no lattice to hold it. The etchant is met in rinses and every aqueous bath. Clusters and etchants are crossed systematically, so this needn't be a workable etch, and one step's rate isn't a film's etch rate.", "cluster_smiles": "C[Si:1](O)(O)[O:2][SiH3]", "etchant_smiles": "[OH2:3]", "numbered_atoms": "1 is the centre, 2 leaves it, and 3 or an atom like it attacks. Protons on N, O, S and halogens are free to move, so the names are of the starting forms.", "total_charge": 0, "method": {"search": "A learned potential (OrbMol-v2), with a correction for the solvent that we fitted to DFT, searched at random for the complexes, intermediates and saddles, with protons passing directly or by way of the other molecules. It kept only paths on which the named etchant breaks the named bond, though a water may bind the centre too, and which leave the cluster's other bonds whole. So an attack by another of the molecules, on another bond or on a capping group may be faster. Most of that search ran on a quicker network that we taught to copy the potential, which then refined the lowest. All structures are closed shells, so no path by way of radicals, or of the solid's own electrons and holes, was searched.", "structures_and_vibrations": "B3LYP-D4 in PySCF, in a C-PCM continuum of water with SMD's radii (but at least 2 Å for metals), then converged the lowest candidates, followed each saddle downhill to both its ends by relaxations in short steps, and gave the vibrations, by differences of its forces. Its basis is def2-SVP on H to F, and def2-TZVP on heavier atoms without the main groups' f functions, with diffuse functions on N, chalcogens and halogens. Every structure, vibration and energy here is from DFT or beyond. ", "energies": "Final energies are single points by PySCF, in the def2-TZVPD basis with density fitting, in SMD's continuum of water at 25 °C, with SMD18's radii for Br and I and at least 2 Å for each metal. Elements past Kr have def2's scalar-relativistic core potentials, and there is no other relativity, no spin–orbit coupling and no counterpoise correction. The second continuum is C-PCM, with 1.2 times the van der Waals radii (1.32 Å for H, and at least 2.4 Å for metals) and no surface tensions. The values in a vacuum are on the same structures. There most ions with two or more negative charges don't bind their last electrons, which only the basis holds in. CCSD(T) is a composite estimate of its basis limit in a vacuum, with ωB97M-V's solvation energy added: Hartree–Fock in quadruple zeta, MP2's correlation extrapolated from triple and quadruple zeta (both by PySCF), and Psi4's DLPNO-CCSD(T) less its local MP2 in triple zeta, with its normal cut-offs, but for a tight one on pairs and looser ones on triples. The bases are jun-cc-pV(n+d)Z for H, B to F and Al to Cl, cc-pwCVnZ for the d block, and aug-cc-pwCVnZ less its highest diffuse shell for the heavier p block, with core potentials from Cu on. The d block's outer cores and the heavier p block's d shells are correlated, and other cores are frozen. On 14 small reactions of ours, the local approximation was 0.014 eV (0.6% of their mean size) from canonical CCSD(T) on average, and at most 0.04 eV (3%), and bound every complex a little too weakly.", "charges_and_bond_orders": "Charges, Wiberg's bond orders (both in intrinsic atomic orbitals) and frontier levels are ωB97M-V's in SMD. Atoms are numbered by their lines in that point's own structure, and angles are in degrees.", "free_energies": "A free energy adds to each method's energy the zero-point and thermal terms of a rigid rotor and harmonic oscillator, with Grimme's free-rotor entropy for soft modes, at 1 mol/L. Each state is the lowest arrangement that was found for it, with no symmetry number or entropy of conformers, so values are for one bond. Changes of conformer and of hydrogen bonds, the moves of protons away from an intermediate's centre or within the reactants' and products' complexes, and a metal's uptake of water are all taken to be fast.", "barriers_and_rates": "The barrier is the largest rise in free energy along the path, from the separate reactants, their complex, or any intermediate that is reached before that rise's top. B3LYP-D4, with estimated thermal terms, judges which minima off the path are so reached. But where such a minimum seemed deep enough to raise the barrier, and its way in lay within about 30 kJ/mol of that top, ωB97M-V at 25 °C settles it for all methods. Every method's barrier is along the path that is lowest by ωB97M-V, which needn't be its own lowest. Rates are Eyring's, with no tunnelling or recrossing. The continuum is that of pure water at 25 °C at every temperature, which is a rough stand-in for a hot or concentrated bath, and its own entropy is counted in the energy. Bringing molecules together costs a gas's entropy here, so a barrier from the separate reactants probably grows too fast with temperature, by roughly 15 kJ/mol in 100 K, and these rates give no reliable activation energy."}, "known_errors": "These calculations missed their check against measurements, in every method. On 31 measured rates of molecules in water, ωB97M-V's barriers are 13 kJ/mol (17%) off on average, which is over a hundredfold in rate. It orders 49 of 53 clearly different pairs of molecules' rates rightly, but its differences are about as far off as the measured ones are large. Against 19 etch rates of Si, Ge and their compounds, each taken as one site's barrier, it's 27 kJ/mol (30%) off, and orders only 16 of 21 clear pairs rightly, so it doesn't predict selectivities. Its 22 activation energies are 30 kJ/mol (51%) too low on average. No molecule tested an oxidation, fluoride's attack on Si, or any bond of Si or Ge but Si–O, and nothing tested HfO₂, ZrO₂, a low-k film or any III–V compound but AlN. For Si–O bonds, ωB97M-V's barriers are 13 kJ/mol (19%) too high on average for four methylsiloxanes with H₃O⁺ and OH⁻, but 30 (30%) too low against six etch rates of silica. In our own tests, three new searches in place of the one, with an earlier and less thorough way of following them up, moved 102 barriers by 4 kJ/mol (6%) on average, 13 of them by over 10, and by at most 26. Converging and vibrating the structures again in a triple-zeta basis on every atom moved 21 smaller cases' barriers by 1.2 kJ/mol (1.4%) on average, and by at most 4. The forces leave out the grid's response. Adding it, on a finer grid, moved 34 structures' free energies by 0.3 kJ/mol on average (0.4% of a typical barrier), and by at most 3.", "separate_reactants": {"about": "The zero of every level is the cluster alone at 1 mol/L, and the etchant together with its waters at 13.8 mol/L, which is pure water's 55.3 shared among such clusters, each in the continuum.", "cluster": {"centre": "Si2", "centre's_charge": 1.86, "centre's_neighbours": [{"atoms": "Si2–O5", "group": "O(Si), which leaves", "length_ang": 1.635, "bond_order": 0.72, "charge": -1.02, "hydrogen_bonds_accepted": 0}, {"atoms": "Si2–C1", "group": "CH₃", "length_ang": 1.839, "bond_order": 0.8, "charge": -0.94, "angle_from_the_leaving_atom": 112}, {"atoms": "Si2–O3", "group": "OH", "length_ang": 1.648, "bond_order": 0.75, "charge": -0.91, "hydrogen_bonds_accepted": 0, "angle_from_the_leaving_atom": 110}, {"atoms": "Si2–O4", "group": "OH", "length_ang": 1.653, "bond_order": 0.74, "charge": -0.92, "hydrogen_bonds_accepted": 0, "angle_from_the_leaving_atom": 104}], "highest_filled_eV": -10.98, "lowest_empty_eV": 0.73}, "etchant_with_its_waters": {"molecules": "4 H₂O", "highest_filled_eV": -11.552}}, "mechanism": "associative: the centre takes a new group, and the bond breaks afterwards", "lowest_path_found": [{"point": "the reactants' complex", "molecules": "Si₂CH₈O₃ + 4 H₂O", "free_energy_at_25_C_kJ_per_mol": {"ωB97M-V": 11.2, "PBE0-D3(BJ)": 6.0, "r²SCAN-D4": 5.3, "LC-ωPBE-D3(BJ)": 11.3, "CCSD(T)": 14.7, "ωB97M-V in C-PCM": 11.5}, "energy_without_thermal_terms_by_ωB97M-V_kJ_per_mol": -40.4, "centre": "Si2", "centre's_charge": 1.84, "centre's_neighbours": [{"atoms": "Si2–O5", "group": "O(Si), which leaves", "length_ang": 1.641, "bond_order": 0.71, "charge": -1.02, "hydrogen_bonds_accepted": 0}, {"atoms": "Si2–C1", "group": "CH₃", "length_ang": 1.842, "bond_order": 0.8, "charge": -0.94, "angle_from_the_leaving_atom": 109}, {"atoms": "Si2–O3", "group": "OH", "length_ang": 1.64, "bond_order": 0.78, "charge": -0.94, "hydrogen_bonds_accepted": 0, "angle_from_the_leaving_atom": 111}, {"atoms": "Si2–O4", "group": "OH", "length_ang": 1.653, "bond_order": 0.73, "charge": -0.91, "hydrogen_bonds_accepted": 1, "angle_from_the_leaving_atom": 105}]}, {"point": "saddle 1", "what": "Between the two ends of its descents, Si2–O7 forms, H19 moves from O8 to O10 and H22 moves from O7 to O8.", "unstable_mode_per_cm": "729i", "that_mode_mostly_changes": ["O10–H19", "O8–H19"], "free_energy_at_25_C_kJ_per_mol": {"ωB97M-V": 103.7, "PBE0-D3(BJ)": 95.8, "r²SCAN-D4": 85.6, "LC-ωPBE-D3(BJ)": 101.8, "CCSD(T)": 114.8, "ωB97M-V in C-PCM": 109.6}, "energy_without_thermal_terms_by_ωB97M-V_kJ_per_mol": 46.9, "note": "By ωB97M-V, with the thermal terms, it lies under a neighbouring minimum, and so is no barrier from that side.", "centre": "Si2", "centre's_charge": 1.76, "centre's_neighbours": [{"atoms": "Si2–O5", "group": "O(Si), which leaves", "length_ang": 1.778, "bond_order": 0.53, "charge": -1.05, "hydrogen_bonds_accepted": 0}, {"atoms": "Si2–C1", "group": "CH₃", "length_ang": 1.88, "bond_order": 0.77, "charge": -0.91, "angle_from_the_leaving_atom": 93}, {"atoms": "Si2–O3", "group": "OH", "length_ang": 1.715, "bond_order": 0.65, "charge": -0.87, "hydrogen_bonds_accepted": 1, "angle_from_the_leaving_atom": 89}, {"atoms": "Si2–O4", "group": "OH", "length_ang": 1.712, "bond_order": 0.65, "charge": -0.87, "hydrogen_bonds_accepted": 1, "angle_from_the_leaving_atom": 89}, {"atoms": "Si2–O7", "group": "OH", "length_ang": 1.842, "bond_order": 0.49, "charge": -0.87, "hydrogen_bonds_accepted": 1, "angle_from_the_leaving_atom": 172}], "other_changing_bonds": [{"atoms": "O7–H22", "length_ang": 1.463, "bond_order": 0.24}, {"atoms": "O8–H19", "length_ang": 1.213, "bond_order": 0.42}, {"atoms": "O8–H22", "length_ang": 1.055, "bond_order": 0.61}, {"atoms": "O10–H19", "length_ang": 1.21, "bond_order": 0.42}]}, {"point": "intermediate 1", "what": "an adduct", "molecules": "Si₂CH₉O₄⁻ + H₃O⁺ + 2 H₂O", "free_energy_at_25_C_kJ_per_mol": {"ωB97M-V": 108.6, "PBE0-D3(BJ)": 102.9, "r²SCAN-D4": 94.2, "LC-ωPBE-D3(BJ)": 108.7, "CCSD(T)": 117.7, "ωB97M-V in C-PCM": 113.4}, "energy_without_thermal_terms_by_ωB97M-V_kJ_per_mol": 42.9, "centre": "Si2", "centre's_charge": 1.76, "centre's_neighbours": [{"atoms": "Si2–O5", "group": "O(Si), which leaves", "length_ang": 1.783, "bond_order": 0.53, "charge": -1.05, "hydrogen_bonds_accepted": 0}, {"atoms": "Si2–C1", "group": "CH₃", "length_ang": 1.881, "bond_order": 0.77, "charge": -0.91, "angle_from_the_leaving_atom": 93}, {"atoms": "Si2–O3", "group": "OH", "length_ang": 1.713, "bond_order": 0.65, "charge": -0.87, "hydrogen_bonds_accepted": 1, "angle_from_the_leaving_atom": 88}, {"atoms": "Si2–O4", "group": "OH", "length_ang": 1.809, "bond_order": 0.53, "charge": -0.9, "hydrogen_bonds_accepted": 1, "angle_from_the_leaving_atom": 172}, {"atoms": "Si2–O7", "group": "OH", "length_ang": 1.73, "bond_order": 0.62, "charge": -0.86, "hydrogen_bonds_accepted": 1, "angle_from_the_leaving_atom": 88}]}, {"point": "saddle 2", "what": "Between the two ends of its descents, Si2–O5 breaks and H25 moves from O10 to O5.", "unstable_mode_per_cm": "495i", "that_mode_mostly_changes": ["O5–H25", "O10–H25"], "free_energy_at_25_C_kJ_per_mol": {"ωB97M-V": 102.2, "PBE0-D3(BJ)": 97.1, "r²SCAN-D4": 89.8, "LC-ωPBE-D3(BJ)": 101.3, "CCSD(T)": 110.6, "ωB97M-V in C-PCM": 107.2}, "energy_without_thermal_terms_by_ωB97M-V_kJ_per_mol": 47.7, "note": "By ωB97M-V, with the thermal terms, it lies under a neighbouring minimum, and so is no barrier from that side.", "centre": "Si2", "centre's_charge": 1.77, "centre's_neighbours": [{"atoms": "Si2–O5", "group": "O(Si), which leaves", "length_ang": 1.94, "bond_order": 0.39, "charge": -0.93, "hydrogen_bonds_accepted": 1}, {"atoms": "Si2–C1", "group": "CH₃", "length_ang": 1.878, "bond_order": 0.77, "charge": -0.93, "angle_from_the_leaving_atom": 90}, {"atoms": "Si2–O3", "group": "OH", "length_ang": 1.698, "bond_order": 0.67, "charge": -0.88, "hydrogen_bonds_accepted": 1, "angle_from_the_leaving_atom": 85}, {"atoms": "Si2–O4", "group": "OH", "length_ang": 1.761, "bond_order": 0.59, "charge": -0.96, "hydrogen_bonds_accepted": 0, "angle_from_the_leaving_atom": 172}, {"atoms": "Si2–O9", "group": "OH", "length_ang": 1.7, "bond_order": 0.67, "charge": -0.87, "hydrogen_bonds_accepted": 1, "angle_from_the_leaving_atom": 84}], "other_changing_bonds": [{"atoms": "O5–H25", "length_ang": 1.259, "bond_order": 0.37}, {"atoms": "O10–H25", "length_ang": 1.167, "bond_order": 0.46}]}, {"point": "the products' complex", "molecules": "SiCH₆O₃ + SiH₄O + 3 H₂O", "free_energy_at_25_C_kJ_per_mol": {"ωB97M-V": 26.0, "PBE0-D3(BJ)": 19.8, "r²SCAN-D4": 19.1, "LC-ωPBE-D3(BJ)": 26.5, "CCSD(T)": 29.7, "ωB97M-V in C-PCM": 26.9}, "energy_without_thermal_terms_by_ωB97M-V_kJ_per_mol": -23.1, "centre": "Si2", "centre's_charge": 1.84, "centre's_neighbours": [{"atoms": "Si2–O5", "group": "OH(Si), which leaves", "length_ang": 3.684, "bond_order": 0, "charge": -0.91, "hydrogen_bonds_accepted": 1}, {"atoms": "Si2–C1", "group": "CH₃", "length_ang": 1.842, "bond_order": 0.81, "charge": -0.94}, {"atoms": "Si2–O3", "group": "OH", "length_ang": 1.641, "bond_order": 0.77, "charge": -0.94, "hydrogen_bonds_accepted": 0}, {"atoms": "Si2–O4", "group": "OH", "length_ang": 1.638, "bond_order": 0.78, "charge": -0.94, "hydrogen_bonds_accepted": 0}, {"atoms": "Si2–O9", "group": "OH", "length_ang": 1.672, "bond_order": 0.69, "charge": -0.89, "hydrogen_bonds_accepted": 1}]}], "barrier": {"at_25_C_kJ_per_mol": {"ωB97M-V": 108.6, "PBE0-D3(BJ)": 102.9, "r²SCAN-D4": 94.2, "LC-ωPBE-D3(BJ)": 108.7, "CCSD(T)": 117.7, "ωB97M-V in C-PCM": 113.4}, "range_over_the_methods_kJ_per_mol": 23.5, "that_range_as_percent_of_ωB97M-V's_barrier": 22, "by_ωB97M-V_it_runs": "from the separate reactants to intermediate 1", "its_parts_by_ωB97M-V_kJ_per_mol": {"energy_in_a_vacuum": 41.6, "the_continuum": 1.3, "zero_point_energy": 14.8, "thermal_enthalpy": -6.0, "minus_T_times_entropy": 56.9}, "the_same_rise_by_the_structures'_B3LYP-D4_kJ_per_mol": 113.3}, "rates": [{"celsius": 25, "barrier_by_ωB97M-V_kJ_per_mol": 108.6, "log10_of_the_rate_per_second_in_pure_water": {"ωB97M-V": -6.2, "PBE0-D3(BJ)": -5.2, "r²SCAN-D4": -3.7, "LC-ωPBE-D3(BJ)": -6.2, "CCSD(T)": -7.8, "ωB97M-V in C-PCM": -7.1}}, {"celsius": 80, "barrier_by_ωB97M-V_kJ_per_mol": 119.3, "log10_of_the_rate_per_second_in_pure_water": {"ωB97M-V": -4.8, "PBE0-D3(BJ)": -3.9, "r²SCAN-D4": -2.6, "LC-ωPBE-D3(BJ)": -4.8, "CCSD(T)": -6.1, "ωB97M-V in C-PCM": -5.5}}, {"celsius": 160, "barrier_by_ωB97M-V_kJ_per_mol": 134.9, "log10_of_the_rate_per_second_in_pure_water": {"ωB97M-V": -3.3, "PBE0-D3(BJ)": -2.6, "r²SCAN-D4": -1.6, "LC-ωPBE-D3(BJ)": -3.3, "CCSD(T)": -4.4, "ωB97M-V in C-PCM": -3.9}}], "net_reaction": {"about": "That bond's reaction with the neutral reagent, between separate molecules in the continuum with no explicit water, each at 1 mol/L but for water, which is pure. Against eight measured equilibria, ωB97M-V's net reactions are 28 kJ/mol (109%) too favourable for the four in which HF replaces a borate's OH, and 6 (47%) off on average for the rest.", "smiles": "C[Si](O)(O)O[SiH3] + O >> C[Si](O)(O)O + O[SiH3]", "free_energy_at_25_C_kJ_per_mol": {"ωB97M-V": 4.8, "PBE0-D3(BJ)": 5.0, "r²SCAN-D4": 4.0, "LC-ωPBE-D3(BJ)": 6.6, "CCSD(T)": 6.9, "ωB97M-V in C-PCM": 5.6}, "energy_without_thermal_terms_by_ωB97M-V_kJ_per_mol": 19.6}, "other_saddles_or_held_points": {"about": "These are the structures' own B3LYP-D4 energies, with no thermal terms, above the reactants' complex. None is on the paths above.", "list": [{"between": ["the reactants' complex", "an adduct"], "is_a_saddle": true, "energy_kJ_per_mol": 70.1, "changing_bonds_ang": ["Si–O 2.23"]}, {"between": ["the products' complex", "an adduct"], "is_a_saddle": true, "energy_kJ_per_mol": 115.4, "changing_bonds_ang": ["Si–O 1.84", "O–H 1.53", "O–H 1.03", "O–H 1.20", "O–H 1.54", "O–H 1.22", "O–H 1.03"]}, {"between": ["the reactants' complex", "the products' complex"], "is_a_saddle": true, "energy_kJ_per_mol": 123.1, "changing_bonds_ang": ["Si–O 1.88", "O–H 1.56", "O–H 1.22", "O–H 1.02", "O–H 1.20", "O–H 1.03", "O–H 1.56"]}]}, "starts_in_the_search": 9777, "series": ["Si–OSiH₃, with OH or CH₃ on the centre, in which what changes is the number of CH₃ groups on the centre", "Si(OH)₂R–OSiH₃, in which what changes is the group R on the centre", "Si(CH₃)(OH)₂–OSiH₃ with each etchant"], "structures_ang": {"the separate cluster": ["C -0.397 -0.706 -1.971", "Si 0.187 -0.639 -0.228", "O 1.637 -1.423 -0.179", "O -0.876 -1.294 0.856", "O 0.368 0.902 0.288", "Si 0.000 2.008 1.450", "H -0.552 -1.749 -2.290", "H -1.351 -0.166 -2.078", "H 0.341 -0.245 -2.646", "H 2.095 -1.509 0.671", "H -1.137 -2.221 0.750", "H 0.542 1.575 2.761", "H 0.614 3.298 1.059", "H -1.471 2.168 1.558"], "the reactants' complex": ["C 2.201 0.935 -2.350", "Si 0.901 0.477 -1.128", "O 0.029 -0.784 -1.711", "O 1.528 0.094 0.353", "O -0.057 1.784 -0.866", "Si -1.541 2.393 -0.515", "O -1.049 -2.396 0.185", "O -2.174 -0.725 1.975", "O 1.582 -2.512 0.985", "O 0.035 0.761 2.568", "H 2.772 1.809 -1.997", "H 2.904 0.101 -2.501", "H 1.752 1.189 -3.323", "H -0.434 -1.383 -1.071", "H 1.665 -0.870 0.567", "H -2.545 1.304 -0.426", "H -1.482 3.111 0.781", "H -1.937 3.341 -1.583", "H -1.527 -1.823 0.846", "H -1.647 -3.129 -0.026", "H -2.820 -0.157 1.528", "H -1.419 -0.125 2.205", "H 2.100 -3.077 0.391", "H 0.642 -2.649 0.718", "H -0.089 1.721 2.615", "H 0.610 0.610 1.780"], "saddle 1": ["C 0.803 -1.886 -1.912", "Si 0.123 -0.623 -0.697", "O -1.464 0.015 -0.827", "O 1.119 -0.044 0.569", "O -0.514 -1.868 0.401", "Si 0.094 -2.674 1.671", "O 0.611 0.814 -1.742", "O 0.207 3.157 -0.937", "O -0.253 1.376 2.488", "O -1.618 2.368 0.428", "H 1.447 -1.465 -2.698", "H 1.367 -2.667 -1.376", "H -0.043 -2.393 -2.407", "H -2.081 -0.560 -0.349", "H 1.691 0.686 0.292", "H -0.737 -3.885 1.917", "H 1.495 -3.128 1.446", "H 0.082 -1.868 2.924", "H -0.732 2.869 -0.226", "H 1.468 0.697 -2.174", "H -0.101 3.717 -1.669", "H 0.435 2.209 -1.339", "H 0.261 0.771 1.897", "H -0.749 0.792 3.082", "H -1.717 1.496 -0.058", "H -1.195 2.094 1.297"], "intermediate 1": ["C 1.235 2.383 0.910", "Si 0.353 0.872 0.219", "O 0.573 -0.713 0.829", "O -1.067 1.001 1.333", "O 1.655 0.547 -0.955", "Si 3.026 -0.320 -0.921", "O -0.728 1.070 -1.118", "O -2.359 -0.914 -1.279", "O -0.417 -2.578 -0.928", "O -3.194 -0.510 1.076", "H 0.642 2.968 1.630", "H 1.548 3.047 0.089", "H 2.159 2.057 1.419", "H 0.026 -0.884 1.610", "H -1.372 1.910 1.452", "H 2.799 -1.775 -1.149", "H 3.758 -0.183 0.371", "H 3.931 0.159 -2.002", "H -0.228 1.075 -1.950", "H -1.763 -0.073 -1.297", "H -2.807 -0.853 -0.343", "H -1.683 -1.679 -1.205", "H 0.045 -1.999 -0.268", "H -0.625 -3.399 -0.456", "H -3.125 -1.274 1.669", "H -2.383 0.065 1.266"], "saddle 2": ["C -2.003 -1.256 1.269", "Si -0.719 -1.032 -0.083", "O 0.884 -1.457 0.279", "O -1.044 -2.528 -0.952", "O -0.245 0.703 0.646", "Si -1.200 1.827 1.396", "O 3.321 -0.287 0.349", "O 0.782 1.462 -2.723", "O -1.037 -0.158 -1.506", "O 1.747 1.712 -0.300", "H -1.608 -0.984 2.260", "H -2.362 -2.295 1.319", "H -2.885 -0.621 1.077", "H 1.079 -2.342 -0.062", "H -1.248 -3.284 -0.385", "H -2.527 1.931 0.741", "H -1.400 1.496 2.828", "H -0.506 3.135 1.299", "H 3.665 -0.220 1.253", "H 2.464 -0.781 0.425", "H 1.282 0.924 -3.356", "H 1.555 1.672 -1.287", "H -1.374 -0.748 -2.198", "H 0.092 0.854 -2.350", "H 0.800 1.215 0.167", "H 2.487 1.062 -0.105"], "the products' complex": ["C 0.355 -2.789 2.454", "Si 0.124 -1.492 1.167", "O 1.318 -1.653 0.052", "O -1.382 -1.639 0.539", "O 1.597 0.465 -1.585", "Si 2.189 1.900 -1.008", "O -0.541 0.473 -3.119", "O -2.303 0.384 -1.050", "O 0.182 0.058 1.791", "O -1.381 2.104 0.809", "H -0.430 -2.719 3.225", "H 0.309 -3.795 2.007", "H 1.334 -2.678 2.947", "H 1.446 -0.907 -0.590", "H -1.740 -0.948 -0.072", "H 1.134 2.942 -1.021", "H 3.336 2.364 -1.829", "H 2.655 1.660 0.378", "H 0.810 0.470 -2.210", "H -0.621 -0.346 -3.632", "H -1.256 0.426 -2.435", "H -3.259 0.434 -1.197", "H 1.047 0.402 2.062", "H -0.816 1.415 1.233", "H -2.024 2.358 1.489", "H -2.082 1.111 -0.406"]}, "run_times": ["search by a learned potential (OrbMol-v2) plus a model of solvation (26 atoms): 968 s on 32 vCPUs (AMD EPYC).", "convergence of saddles, with the descents to their ends, by B3LYP-D4 in C-PCM water, in PySCF, 5 runs (26 atoms): 669 to 887 s each on 8 vCPUs (AMD EPYC).", "relaxation of the lowest candidates by B3LYP-D4 in C-PCM water, in PySCF, 3 runs (26 atoms): 265 to 476 s each on 8 vCPUs (AMD EPYC).", "vibrations by B3LYP-D4 in C-PCM water, in PySCF, 5 runs (26 atoms): 584 to 744 s each on 16 vCPUs (AMD EPYC, Intel Xeon).", "search by a learned potential (OrbMol-v2) plus a model of solvation, 3 runs (11 to 14 atoms): 84 to 287 s each on 16 vCPUs (AMD EPYC, Intel Xeon).", "relaxation of the lowest candidates by B3LYP-D4 in C-PCM water, in PySCF, 5 runs (3 to 14 atoms): 17 to 193 s each on 4 vCPUs (AMD EPYC).", "vibrations by B3LYP-D4 in C-PCM water, in PySCF, 5 runs (3 to 14 atoms): 7 to 393 s each on 4 vCPUs (AMD EPYC, Intel Xeon).", "search by a learned potential (OrbMol-v2) plus a model of solvation, 2 runs (3 to 6 atoms): 10 to 18 s each on 4 vCPUs (AMD EPYC).", "def2-TZVPD single points in PySCF, in four functionals in SMD water, and in ωB97M-V also in C-PCM and a vacuum, 10 runs (3 to 26 atoms): 18 to 907 s each on 4 vCPUs (AMD EPYC)."]}